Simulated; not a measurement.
{"formula": "MgV2Ir3Sb3", "space_group": "Cc", "property": "relaxed structure and formation energy", "method": {"name": "r²SCAN", "program": "our DFT code", "known_error": "On compounds other than oxides and halides in our tests, it missed measured formation enthalpies by 0.06 eV per atom and volumes by 1.6% on average. Its competing phases and elements may have used any of our builds. Put on one zero, their energies agreed within 0.13 meV per atom in nine of ten, but about one magnetic run in fifty ended in another state."}, "notes": ["A learned potential took the relaxation's first steps, and DFT finished it. No distortion of lower symmetry was looked for, except any that an order of spins or orbitals brings, so the crystal may be unstable against one.", "The values with spin–orbit coupling rest on a further run, with no atom moved. All the others leave it out. In our tests on six compounds, our DFT code and VASP differed by 0.01 eV per atom on average in the coupling's effect on the formation energy.", "The hull is built from a list of measured and predicted phases of these elements, in the same method. Most of those were relaxed by a learned potential and then loosely by DFT, which in a few left the potential's cell as it was.", "In our tests the cohesive energies of 22 transition metals missed by 0.4 eV per atom on average, and a compound carries its elements' errors in proportion.", "A label such as V1 counts that element's sites, in the structure's order.", "Our list of phases has no other structure of this formula, so none was compared."], "caution": "Some of these results are doubtful; see the notes after them.", "values": {"formation_energy_eV_per_atom": -0.544, "energy_above_hull_meV_per_atom": 0, "cohesive_energy_eV_per_atom": 5.0, "band_gap_eV": 0.49, "gap_is_direct": false, "least_direct_gap_eV": 0.51, "density_g_per_cm3": 10.43, "volume_Å3_per_atom": 18.89, "magnetic_order": "none", "formation_energy_with_spin_orbit_eV_per_atom": -0.529, "band_gap_with_spin_orbit_eV": 0.41, "least_direct_gap_with_spin_orbit_eV": 0.49, "dimensions_of_bonding": 3, "is_polar": true, "nearest_neighbours_Å": {"V–Ir": 2.5, "Ir–Sb": 2.58, "Mg–Ir": 2.74}, "neighbours": {"Mg": "4 Ir (1 at 2.74 and 3 at 2.80 Å) and 6 Sb at 2.95 to 3.03 Å", "V1 and V2": "4 Ir at 2.50 to 2.61 Å and 6 Sb at 3.00 to 3.18 Å", "Ir1": "2 V at 2.50 and 2.51 Å, 4 Sb at 2.60 to 2.71 Å and 2 Mg at 2.74 and 2.80 Å", "Ir2 and Ir3": "4 Sb at 2.58 to 2.69 Å, 3 V at 2.57 to 2.61 Å and 1 Mg at 2.80 Å", "Sb1 and Sb2": "4 Ir at 2.58 to 2.71 Å, 2 Mg at 2.96 to 3.03 Å and 4 V at 3.00 to 3.15 Å", "Sb3": "4 Ir at 2.58 to 2.69 Å, 2 Mg at 2.95 and 3.01 Å and 4 V at 3.02 to 3.18 Å"}, "lowest_mixture_of_other_formulas": [{"formula": "VIr", "space_group": "Cmmm", "share_of_atoms": 0.444, "formation_energy_eV_per_atom": -0.605, "structure_is_from": "the Materials Project"}, {"formula": "IrSb2", "space_group": "P2_1/c", "share_of_atoms": 0.222, "formation_energy_eV_per_atom": -0.434, "structure_is_from": "the Materials Project"}, {"formula": "Mg3Sb2", "space_group": "Ia-3", "share_of_atoms": 0.185, "formation_energy_eV_per_atom": -0.517, "structure_is_from": "the Materials Project"}, {"formula": "IrSb3", "space_group": "Im-3", "share_of_atoms": 0.148, "formation_energy_eV_per_atom": -0.403, "structure_is_from": "the Materials Project"}], "energy_above_that_mixture_meV_per_atom": -23}, "structure": {"cell": {"a": 7.468, "b": 12.908, "c": 7.493, "beta": 109.67}, "sites": [["Mg", "4a", 0, 0.0855, 0], ["V", "4a", 0.0018, 0.2513, 0.5078], ["V", "4a", 0.0069, 0.4163, 0.0078], ["Ir", "4a", 0.3616, 0.4039, 0.1126], ["Ir", "4a", 0.3722, 0.2391, 0.6403], ["Ir", "4a", 0.3982, 0.0836, 0.1393], ["Sb", "4a", 0.2443, 0.0768, 0.7599], ["Sb", "4a", 0.2499, 0.2449, 0.2626], ["Sb", "4a", 0.2649, 0.4192, 0.7463]], "relaxed_in": "r²SCAN", "before_relaxation": {"source": "a calculated one from the Open Quantum Materials Database", "space_group": "Cc", "cell": {"a": 7.505, "b": 12.963, "c": 7.517, "beta": 109.66}, "sites": [["Mg", "4a", 0, 0.0853, 0], ["V", "4a", 0.0011, 0.2512, 0.507], ["V", "4a", 0.006, 0.4163, 0.0071], ["Ir", "4a", 0.3615, 0.4041, 0.1125], ["Ir", "4a", 0.3717, 0.2393, 0.6394], ["Ir", "4a", 0.3972, 0.0837, 0.1385], ["Sb", "4a", 0.2442, 0.0768, 0.7592], ["Sb", "4a", 0.2489, 0.2447, 0.2617], ["Sb", "4a", 0.2637, 0.419, 0.745]]}}, "notes_on_the_results": {"notes": ["With a gap as narrow as this crystal's, r²SCAN can put the wrong valley lowest, as it does in Ge.", "The formation energy is relative to hcp Mg, bcc V, fcc Ir and rhombohedral Sb.", "The Mg₃Sb₂ in the mixture lies 21 meV per atom below its usual form, which is in space group P-3m1 (COD 1539534).", "No moments survive from a start with parallel spins.", "The band gap is indirect, from a point near k = (0.64, 0, −0.05) to the zone-boundary point k = (0, 1, 0). The least direct gap lies at the zone-boundary point k = (0, 1, 0). Here k is in the reciprocal axes of the conventional cell.", "Spin–orbit coupling changes the gap by at most a third, and on average narrows the direct gaps by under a third of the least one, so the bands are taken not to be inverted by it. Its band edges weren't searched for again with spin–orbit coupling, so its gap with that may be too wide.", "In r²SCAN, a gap as narrow as this crystal's is often half the real one, or less."]}, "run_times": {"relaxation_and_ground_state": ["The learned potential PET-OMat, first guess at the structure, which DFT may not use (18 atoms): 12 s on 4 vCPUs (AMD EPYC).", "Our DFT code, r²SCAN single point, 2 runs (18 atoms): 15 s (32 k-points) and 39 s (3×3×3 k-mesh, spin-polarised) on 4 vCPUs (AMD EPYC).", "Our DFT code, r²SCAN single point, 2 runs (18 atoms): 17 s (5×5×5 k-mesh) and 22 s (192 k-points) on 16 vCPUs (AMD EPYC).", "Our DFT code, r²SCAN relaxation (18 atoms, 63 k-points, 6 steps): 45 s on 16 vCPUs (Intel Xeon).", "Our DFT code, r²SCAN single point with band energies, 3 runs (18 atoms, 84 k-points): from 26 s (bands at 36 k-points) to 33 s (bands at 138 k-points) on 16 vCPUs, summing to 90 s.", "Our DFT code, r²SCAN+SOC single point with band energies (18 atoms, 32 k-points, bands at 10 k-points): 26 s on 16 vCPUs (AMD EPYC).", "Together these used 58 vCPU-minutes."]}}